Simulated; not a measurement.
{"material": "amorphous As₃₅Sb₆Te₅₉", "family": "selector and phase-change alloys", "design": {"base": "Te", "second": "Sb", "second_percent": 6, "third": "As", "third_percent": 35, "fourth": null, "fourth_percent": 0}, "nominal_atomic_percent": {"As": 35.0, "Sb": 6.0, "Te": 59.0}, "method": "One cell of this glass, which learned potentials quenched from the melt and DFT then relaxed. One cell's values scatter about the glass's. The melts were cooled under a load, which was chosen to bring six trial glasses near their measured densities. So fast a quench leaves more disorder than a real glass has, and the composition may really crystallise or unmix. VASP then calculated the cells in r²SCAN+rVV10 at one k-point, without spin. A cell counts as relaxed if no force is over 0.15 eV/Å. A learned potential proposes how the ions follow a strain or a field, and directions in which it slides are pinned. That can leave one cell's modulus a fifth too high. The moduli are Voigt's averages, an upper bound. Neighbours are counted within 0.4 Å of the sum of their covalent radii but not across four-membered rings, and their means are over the atoms. The mean bond length averages each kind of bond's median. The formation energy is from the elements' crystals and molecules, whose runs had their own cutoff and k-meshes, with no correction. The electrons' responses are plain r²SCAN's. The spectrum is of independent electrons on a finer mesh, with the empty bands raised by HSE06's shift. Tauc's line is fitted where α is 100,000 to 400,000 per cm. The index is at 1550 nm, from that spectrum alone. The index leaves out the defects' absorption, below the Tauc gap or under 0.25 eV in r²SCAN. A nearly gapless cell's index can be a fifth from the others'.", "check_against_measurements": {"summary": "Against measurements on chalcogenide films and glasses, this method's mean error, and its root-mean-square error in a change, were: density 3% low and 4% (32 cases, and 1 with no value); Young's modulus 14% low and 20% (32 cases); index 7% high and 11% (18 cases); dielectric constant κ 4% high and 24% (8 cases, and 2 with no value); Tauc gap 22% low and 29% (27 cases). Over amorphous materials of all sorts, they were 1% high and 2% for 50 bond lengths, and 1% high and 13% for 53 coordination numbers. Between like materials the Tauc gap did no better than predicting no change. There were too few cases to judge dielectric constant κ. No formation energy or thermal conductivity was compared.", "properties": {"density": {"bar": "met", "least_change_taken_as_resolved": "10%"}, "Young's modulus": {"bar": "missed, with an error in a change of 20%, against a bar of 13% and 44% for predicting no change", "least_change_taken_as_resolved": "22%"}, "refractive index": {"bar": "missed, with an error in a change of 11%, against a bar of 3.5% and 22% for predicting no change", "least_change_taken_as_resolved": "13%"}, "mean bond length": {"bar": "missed, with an error in a change of 2.7% among films, against a bar of 2% and 22% for predicting no change", "least_change_taken_as_resolved": "4%"}, "mean coordination number": {"bar": "missed, with an error in a change of 13% (15% among films), against a bar of 10% and 69% for predicting no change", "least_change_taken_as_resolved": "17%"}}, "failed": {"Tauc gap, between like materials": "an error in a change of 29%, against a bar of 9% and 24% for predicting no change"}}, "atoms_in_the_cell": {"As": 34, "Sb": 6, "Te": 58}, "density_g_per_cm3": 5.465, "youngs_modulus_gpa": 20.247, "mean_coordination": 2.49, "mean_bond_length_angstrom": 2.707, "formation_energy_ev_per_atom": 0.106, "refractive_index": 4.618, "tauc_gap_ev": 0.646, "bulk_modulus_gpa": 17.095, "shear_modulus_gpa": 7.772, "hse06_gap_between_levels_at_gamma_ev": 0.353, "failures": ["It gave no response to a field. Its gap in r²SCAN is under 0.25 eV, which is too narrow for a finite field."], "structure_from_the_learned_potential": {"cubic_cell_side_angstrom": 14.614, "positions_angstrom": {"As": [[2.657, 8.611, 5.767], [6.06, 5.734, 13.587], [9.093, 2.163, 6.457], [12.284, 2.843, 7.888], [10.14, 12.96, 13.992], [7.915, 11.932, 14.194], [7.154, 7.699, 14.58], [1.756, 9.145, 0.518], [4.392, 10.336, 5.497], [13.344, 10.2, 13.647], [7.72, 9.377, 6.336], [13.303, 6.798, 0.556], [12.324, 1.52, 5.742], [0.106, 2.573, 2.69], [6.341, 14.439, 4.386], [0.099, 8.119, 13.623], [6.656, 7.309, 2.374], [9.785, 8.02, 6.404], [0.899, 10.057, 6.696], [5.207, 1.876, 5.212], [13.478, 10.054, 2.872], [3.938, 3.629, 10.141], [8.433, 5.959, 6.65], [9.871, 8.293, 9.003], [10.857, 3.852, 4.495], [5.529, 5.106, 2.112], [11.743, 5.952, 13.369], [11.95, 14.103, 7.09], [8.511, 13.014, 10.837], [3.606, 7.528, 0.503], [5.116, 8.93, 13.784], [9.574, 0.043, 7.62], [7.645, 9.44, 8.844], [4.514, 8.507, 2.599]], "Sb": [[5.859, 14.425, 13.674], [3.633, 2.365, 1.488], [10.661, 2.482, 0.97], [13.342, 14.505, 9.868], [0.938, 5.662, 8.53], [1.775, 0.84, 12.915]], "Te": [[0.589, 3.846, 12.478], [0.363, 11.316, 11.831], [11.573, 8.619, 1.394], [0.813, 8.255, 2.82], [2.017, 0.096, 1.516], [4.655, 2.38, 13.405], [6.084, 14.135, 10.793], [10.006, 0.736, 10.132], [7.557, 3.657, 3.034], [3.536, 0.444, 6.634], [2.762, 5.491, 11.573], [14.281, 11.687, 0.983], [2.738, 8.424, 8.401], [0.121, 0.95, 4.991], [6.224, 1.029, 1.967], [5.468, 10.954, 2.051], [4.338, 11.655, 11.329], [3.721, 4.583, 7.777], [12.772, 4.45, 2.768], [6.65, 2.665, 7.259], [5.77, 13.482, 7.402], [0.19, 2.868, 8.627], [2.631, 0.722, 10.138], [1.951, 3.364, 4.483], [9.791, 5.833, 0.481], [4.228, 11.154, 8.004], [13.548, 8.387, 6.119], [13.681, 14.511, 12.726], [2.478, 9.494, 11.789], [5.521, 7.437, 11.588], [1.114, 13.272, 8.951], [8.151, 6.311, 9.453], [12.377, 0.345, 1.718], [12.747, 6.126, 9.685], [8.472, 11.909, 8.387], [12.462, 10.37, 8.472], [3.759, 5.622, 4.015], [9.11, 0.773, 13.643], [8.268, 10.375, 1.654], [8.908, 0.416, 4.443], [10.469, 12.947, 2.001], [3.262, 12.981, 13.714], [1.284, 4.44, 0.501], [11.836, 12.162, 10.555], [13.555, 8.641, 10.444], [0.364, 5.954, 5.735], [3.132, 12.059, 3.958], [11.58, 5.123, 6.732], [11.779, 12.105, 5.458], [9.236, 5.892, 3.878], [12.13, 3.304, 13.286], [6.134, 7.282, 6.09], [0.363, 11.971, 4.71], [10.255, 9.172, 11.928], [7.787, 10.335, 12.072], [8.268, 4.452, 13.063], [6.763, 3.223, 10.735], [9.359, 3.62, 9.623]]}}, "structure_relaxed_by_dft": {"cubic_cell_side_angstrom": 14.804, "positions_angstrom": {"As": [[2.463, 8.774, 5.895], [6.125, 5.85, 13.856], [9.323, 2.021, 6.622], [12.415, 2.833, 7.959], [10.279, 13.147, 14.102], [8.02, 12.119, 14.429], [7.179, 7.865, 0.067], [1.738, 9.32, 0.634], [4.341, 10.377, 5.705], [13.585, 10.431, 13.8], [7.866, 9.289, 6.422], [13.507, 6.959, 0.56], [12.454, 1.643, 5.733], [0.074, 2.621, 2.734], [6.637, 0.056, 4.063], [0.134, 8.31, 13.799], [6.735, 7.56, 2.509], [9.601, 7.485, 6.579], [0.63, 10.229, 6.697], [5.442, 1.89, 5.295], [13.485, 10.166, 2.782], [4.198, 3.396, 9.979], [7.888, 5.786, 7.092], [9.75, 8.373, 9.536], [10.908, 4.24, 4.79], [5.628, 5.342, 2.262], [11.871, 6.07, 13.646], [12.306, 14.387, 7.109], [8.562, 12.976, 11.058], [3.611, 7.688, 0.694], [5.117, 9.084, 14.129], [9.894, 14.665, 7.704], [7.592, 9.478, 8.946], [4.568, 8.724, 2.749]], "Sb": [[6.001, 14.607, 13.912], [3.659, 2.728, 1.286], [10.909, 2.488, 1.018], [13.61, 0.001, 9.926], [1.314, 5.687, 8.388], [1.949, 0.759, 12.926]], "Te": [[0.729, 3.817, 12.573], [0.467, 11.546, 12.04], [11.746, 8.813, 1.163], [0.66, 8.393, 2.829], [2.259, 0.312, 1.438], [4.751, 2.362, 13.433], [6.229, 14.258, 11.076], [10.113, 0.643, 10.219], [7.645, 3.951, 3.257], [3.665, 0.402, 6.51], [2.879, 5.238, 11.337], [14.475, 11.86, 1.036], [2.476, 8.382, 8.508], [0.045, 1.075, 4.924], [6.624, 1.61, 1.924], [5.571, 11.163, 2.378], [4.389, 11.682, 11.494], [4.054, 4.466, 7.649], [12.852, 4.413, 2.876], [6.875, 2.109, 7.484], [5.766, 13.564, 7.578], [0.085, 2.829, 8.809], [2.73, 0.75, 10.035], [2.036, 3.463, 4.417], [9.97, 5.909, 0.657], [4.075, 11.431, 8.101], [13.622, 8.355, 6.159], [14.029, 14.657, 12.745], [2.493, 9.598, 11.93], [5.539, 7.637, 11.926], [1.12, 13.488, 9.001], [7.993, 6.255, 9.707], [12.608, 0.268, 1.547], [13.566, 6.152, 9.95], [8.442, 11.961, 8.588], [12.353, 10.32, 8.58], [3.7, 5.791, 4.043], [9.339, 0.793, 13.749], [8.441, 10.549, 1.61], [9.205, 0.565, 4.403], [10.601, 13.171, 1.91], [3.412, 13.081, 13.813], [1.459, 4.575, 0.324], [11.894, 12.399, 10.351], [13.457, 8.761, 10.674], [0.378, 6.055, 5.634], [3.229, 12.053, 4.028], [11.853, 5.231, 7.038], [12.114, 12.442, 5.371], [9.707, 6.534, 4.088], [12.362, 3.449, 13.545], [5.992, 7.474, 6.291], [0.146, 12.142, 4.804], [10.064, 9.111, 12.044], [7.649, 10.55, 12.226], [8.389, 4.595, 13.426], [6.926, 3.212, 11.156], [9.41, 3.449, 9.807]]}}, "run_times": ["melt and quench on a learned NEP in LAMMPS, and an anneal on PET-MAD-S 1.6, 6 runs (98 to 102 atoms): 1,138 to 1,209 s each on 4 vCPUs (AMD EPYC).", "r²SCAN+rVV10 relaxation in VASP, 6 runs (98 to 102 atoms): 1,465 to 2,912 s each on 16 vCPUs (AMD EPYC, Intel Xeon).", "r²SCAN response to a field in VASP, with no result, 3 runs: 80 to 17,025 s each on 16 vCPUs (AMD EPYC, Intel Xeon).", "r²SCAN+rVV10 elastic constants in VASP, 6 runs (98 to 102 atoms): 906 to 1,955 s each on 16 vCPUs (AMD EPYC, Intel Xeon).", "HSE06 levels in VASP, 4 runs (98 to 102 atoms): 209 to 349 s each on 16 vCPUs (AMD EPYC, Intel Xeon).", "r²SCAN optical spectrum in VASP, 4 runs (98 to 102 atoms): 495 to 674 s each on 16 vCPUs (AMD EPYC, Intel Xeon).", "r²SCAN response to a field in VASP (98 atoms): 4,490 s on 16 vCPUs (AMD EPYC)."]}